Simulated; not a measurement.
{"property": "binding energies and charge levels of a defect pair", "host": "bulk 2H-WSe₂", "formula": "WSe2", "space_group": "P6_3/mmc", "defect": "Re on a site of W next to a vacancy of Se", "symbol": "Re_W–v_Se", "method": "The defects' values and the gaps are calculated by DFT, and not measured. The main ones are the hybrid HSE06's, with r²SCAN's beside them where those were obtained. The program is the DFT code, a plane-wave PAW code, at 420 eV, with one mean-value k-point in each supercell. In every functional the cell is held at the measured lattice, and the host's sites and the distances between them are r²SCAN's. At each charge r²SCAN relaxed many starts in the small cell (sites, bonds made or broken, spins and random moves), and the best of those in the main cell. HSE06 then relaxed the best few at the charges that might be stable, with further starts where a carrier might settle on one atom. Charged cells have Kumagai and Oba's correction (Phys. Rev. B 89, 195205), by our own code, with the static permittivity. Band edges are the perfect crystal's in the same functional, a hybrid's from a coarse mesh plus r²SCAN's change to a fine one, and they aren't shifted to the measured gap. As a check of the size, r²SCAN's lowest structures were relaxed again in the large cell. There is no spin–orbit coupling, dispersion term or vibrational energy. Each run's spin is collinear and fixed. Open shells with no net spin were tried only on dangling bonds in a covalent crystal, or where some moments had turned over by themselves. Holes on separate anions were mostly tried only with parallel spins, so their net spin is undecided.", "known_error": "Against 60 measured levels of pairs, most of them in Si and none a deep one in an oxide, this method's HSE06 missed by 0.09 eV on average and by at most 0.42, so close levels or spins may be in the wrong order, and 14 of the 60 came out metastable or at or beyond a band's edge. Against 18 measured binding energies HSE06 missed by 0.21 eV on average and by at most 0.74, nearly always binding too strongly. Other functionals' values weren't checked against measurements. Levels in wide-gap oxides and nitrides are probably less sure, since they move with the share of exact exchange. The large cell moved about 95% of r²SCAN's levels and bindings by 0.09 eV or less, though it tends to move a layered host's further. Searching 61 defects again, with three times the random moves, found a lower state in HSE06 for 5 of them, by 0.2 to 0.5 eV, and at 7 of 183 stable charges.", "definitions": "The two parts are nearest neighbours of their kinds of site, and an interstitial lies beside its partner or on an atom beside it. A binding energy is the separate parts' energy less the pair's, so it's positive where they attract. At a fixed charge the parts share it in the cheapest way that their counted states allow, which may leave a hole (h⁺) or an electron (e⁻) to the crystal. At a given Fermi level each has its own stable charge, and electrons come and go at that level. A neutral defect is the lowest of its neutral state and its charged ones with their carriers given to the crystal, at the band's edge or self-trapped. Each charge has the lowest sites, shape and spin that were found for it, so a level may join states on unlike sites. Levels are thermodynamic. Stable charges, structures and unlabelled values are HSE06's. A level at or just beyond an edge is of a localised state, and may lie inside the real gap, above all where HSE06's is too narrow. Another functional's values are for the same charges, from its own valence band, and may lie outside its own gap. They're left out where no such state was obtained in it, or its lowest isn't counted. A state isn't counted if a carrier has over 30% of its weight spread on the far half of the atoms, so shallow, hydrogen-like levels are missing, and such a donor or acceptor shows as charged across the gap. Nor is one in which the host breaks down at an extreme charge, by joining its anions with more holes than the parts bring or by further atoms leaving their sites, though most that have a milder charge's shape do count, as do most pairs with v_O at +2. Such states weren't searched in full. A state's energy is its cell's less the perfect cell's, with its electrons exchanged at the valence band's top and no reservoir for its atoms. Its nearest atoms are in Å from its middle. An atom's moment is the spin in its share of the cell, which can be a neighbour's dangling bond's. A small v is a vacancy.", "notes_with_values_in_HSE06_unless_they_name_another_method": ["Some of these results are doubtful; see the notes after them."], "band_gap_eV": {"HSE06": 1.45, "r2SCAN": 1.1}, "binding_energies": {"at_fixed_charge": [{"reaction": "Re_W(+1) + v_Se(0) → Re_W–v_Se(+1)", "binding_eV": {"HSE06": 0.0, "r2SCAN": 0.02, "r2SCAN_in_the_large_cell": 0.03}}, {"reaction": "Re_W(0) + v_Se(0) → Re_W–v_Se(0)", "binding_eV": {"HSE06": 0.78, "r2SCAN": 0.75, "r2SCAN_in_the_large_cell": 0.76}}, {"reaction": "Re_W(0) + v_Se(-1) → Re_W–v_Se(-1)", "binding_eV": {"HSE06": 0.93, "r2SCAN": 0.89, "r2SCAN_in_the_large_cell": 0.89}}], "by_fermi_level_in_HSE06": [{"fermi_level": "the valence band's top", "reaction": "Re_W(+1) + v_Se(0) → Re_W–v_Se(+1)", "binding_eV": {"HSE06": 0.0}}, {"fermi_level": "mid-gap", "reaction": "Re_W(+1) + v_Se(0) + e⁻ → Re_W–v_Se(0)", "binding_eV": {"HSE06": 0.42}}, {"fermi_level": "the conduction band's bottom", "reaction": "Re_W(-1) + v_Se(-1) → Re_W–v_Se(-1) + e⁻", "binding_eV": {"HSE06": 0.89}}], "between_neutral_defects_in_HSE06": {"binding_eV": {"HSE06": 0.78}, "with_their_carriers_in_the_crystal": []}, "further_apart_in_r2SCAN": {"charge": 1, "about": "Some pairings beyond nearest neighbours, on the nearest pair's kinds of site, each relaxed once at its spin, with no search. A negative energy means that it's bound more strongly.", "pairings": [{"sites_apart_Å": 4.14, "energy_above_the_nearest_pair_eV": {"r2SCAN": 0.05}}, {"sites_apart_Å": 4.81, "energy_above_the_nearest_pair_eV": {"r2SCAN": 0.01}}, {"sites_apart_Å": 5.28, "energy_above_the_nearest_pair_eV": {"r2SCAN": -0.01}}]}}, "stable_charges_in_HSE06": [1, 0, -1], "charge_transition_levels": [{"transition": "(+1/0)", "above_valence_band_eV": {"HSE06": 0.31, "r2SCAN": 0.18, "r2SCAN_in_the_large_cell": 0.2}, "below_conduction_band_in_HSE06_eV": 1.14}, {"transition": "(0/-1)", "above_valence_band_eV": {"HSE06": 1.01, "r2SCAN": 0.84, "r2SCAN_in_the_large_cell": 0.82}, "below_conduction_band_in_HSE06_eV": 0.44}], "parts_alone": {"Re_W": {"stable_charges_in_HSE06": [1, 0, -1], "charge_transition_levels": [{"transition": "(+1/0)", "above_valence_band_eV": {"HSE06": 1.09, "r2SCAN": 0.91, "r2SCAN_in_the_large_cell": 0.94}, "below_conduction_band_in_HSE06_eV": 0.36}, {"transition": "(0/-1)", "above_valence_band_eV": {"HSE06": 1.41, "r2SCAN": 1.17, "r2SCAN_in_the_large_cell": 1.18}, "below_conduction_band_in_HSE06_eV": 0.04}]}, "v_Se": {"stable_charges_in_HSE06": [0, -1], "charge_transition_levels": [{"transition": "(0/-1)", "above_valence_band_eV": {"HSE06": 1.15, "r2SCAN": 0.97, "r2SCAN_in_the_large_cell": 0.95}, "below_conduction_band_in_HSE06_eV": 0.3}]}}, "states": [{"method": "HSE06", "charge": 1, "stable_for_fermi_levels_eV": [0.0, 0.31], "net_spin_μB": 0, "structure": "One Re lies on a 6-fold site of W, with 5 Se at 2.46 to 2.50 Å and 2 W at 3.07 to 3.08 Å. A 3-fold site of Se is empty, 2.48 Å from the Re.", "energy_eV": {"HSE06": 4990.449}, "of_which_Kumagai_Oba_correction_eV": -0.001, "nearest_atoms": ["Re 0.00 0.89 -0.87", "Se 0.01 -0.88 -2.58", "W -1.54 -1.77 -0.86", "W 1.55 -1.77 -0.86", "Se 1.60 1.94 -2.46", "Se -1.60 1.94 -2.46", "Se 1.57 1.85 0.83", "Se -1.57 1.85 0.82", "Se -1.59 -3.64 0.83", "Se -3.18 -0.88 0.84", "Se 1.60 -3.65 0.83", "Se 3.19 -0.89 0.84", "W 3.24 0.99 -0.81", "W -3.24 1.00 -0.82", "W 1.63 3.82 -0.79", "W -1.63 3.82 -0.79"]}, {"method": "HSE06", "charge": 0, "stable_for_fermi_levels_eV": [0.31, 1.01], "net_spin_μB": 1, "structure": "One Re lies on a 6-fold site of W, with 5 Se at 2.46 to 2.49 Å and 2 W at 3.16 Å. A 3-fold site of Se is empty, 2.57 Å from the Re. Its largest moments, in μB, are 0.59 on Re, 0.19 on W and 0.17 on W.", "energy_eV": {"HSE06": 4990.758}, "of_which_Kumagai_Oba_correction_eV": 0, "nearest_atoms": ["Re -0.80 -0.47 -0.89", "W 0.85 2.23 -0.82", "W 2.35 -0.38 -0.82", "Se 0.77 0.44 -2.54", "Se -0.83 -2.38 -2.46", "Se -2.47 0.47 -2.46", "Se -0.79 -2.27 0.83", "Se -2.36 0.45 0.83", "Se -0.77 3.22 0.86", "Se 2.40 -2.28 0.86", "Se 2.42 3.22 0.88", "Se 4.00 0.48 0.88", "W 0.81 -3.30 -0.79", "W -2.45 2.34 -0.79", "W -2.46 -3.30 -0.78", "W -4.09 -0.48 -0.78"]}, {"method": "HSE06", "charge": -1, "stable_for_fermi_levels_eV": [1.01, 1.45], "net_spin_μB": 0, "structure": "One Re lies on a 6-fold site of W, with 5 Se at 2.46 to 2.49 Å. A 3-fold site of Se is empty, 2.65 Å from the Re.", "energy_eV": {"HSE06": 4991.766}, "of_which_Kumagai_Oba_correction_eV": 0.264, "nearest_atoms": ["Re -0.83 -0.48 0.91", "W 0.95 2.22 0.79", "W 2.39 -0.28 0.79", "Se -0.81 -2.39 2.46", "Se -2.48 0.49 2.46", "Se 0.78 0.45 2.52", "Se -0.77 -2.24 -0.84", "Se -2.33 0.45 -0.85", "Se -0.72 3.21 -0.86", "Se 2.42 -2.23 -0.86", "Se 2.47 3.23 -0.92", "Se 4.04 0.53 -0.92", "W -2.43 -3.29 0.77", "W -4.07 -0.46 0.77", "W 0.82 -3.28 0.77", "W -2.43 2.35 0.76"]}], "search": {"charges_tried": [-3, -2, -1, 0, 1, 2, 3], "r2SCAN_relaxations_in_the_small_cell": 247, "r2SCAN_relaxations_in_the_main_cell": 13, "HSE06_relaxations": 3}, "host_crystal": {"lattice": "measured (Schutte et al., Journal of Solid State Chemistry, 1987, doi:10.1016/0022-4596(87)90057-0), with the atoms relaxed in r²SCAN", "primitive_cell_Å": ["3.2820 0.0000 0.0000", "-1.6410 2.8423 0.0000", "0.0000 0.0000 12.9600"], "atoms_Å": ["W 0.0000 1.8949 3.2400", "W 1.6410 0.9474 9.7200", "Se 0.0000 1.8949 8.0526", "Se 1.6410 0.9474 4.9074", "Se 1.6410 0.9474 1.5726", "Se 0.0000 1.8949 11.3874"], "static_permittivity_in_r2SCAN_xx_yy_zz": [14.7, 14.7, 6.8], "supercells": {"small": {"atoms": 72, "nearest_image_Å": 11.4}, "main": {"atoms": 120, "nearest_image_Å": 13.1, "matrix": [[0, -4, 0], [1, 0, 1], [-5, -3, 0]], "k_point": [0.23, 0.27, 0.25]}, "large": {"atoms": 240, "nearest_image_Å": 18.3}}}, "notes_on_the_results": {"notes_with_values_in_HSE06_unless_they_name_another_method": ["HSE06's donor level of Re_W is probably too deep, since a review's effective-mass estimate (Krasheninnikov and others, Beilstein J. Nanotechnol. 17, 454) is 0.1 to 0.2 eV for the ionisation of such dopants in bulk crystals like MoS₂."]}, "run_times": ["search of many r²SCAN relaxations, four at a time, in the small cell, 12 runs (71 to 72 atoms): 1,399 to 3,604 s each on 16 vCPUs (AMD EPYC).", "r²SCAN relaxation, in the main cell, 20 runs: 88 to 397 s each on 8 vCPUs (AMD EPYC).", "HSE06 band edges, in the primitive cell (6 atoms): 15 s on 32 vCPUs (AMD EPYC).", "r²SCAN band edges, in the primitive cell, 2 runs (6 atoms): 6 to 10 s each on 32 vCPUs (AMD EPYC).", "HSE06 relaxation, in the main cell, 4 runs: 8 to 17 s each on one H100.", "r²SCAN relaxation, in the large cell, 4 runs: 6 to 14 s each on one H100."]}